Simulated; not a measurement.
{"formula": "K2TlBr3", "space_group": "Immm", "property": "effective masses", "method": {"name": "r²SCAN+rVV10 without spin–orbit coupling or phonons, as the bare bands' conductivity masses, averaged over each edge's carriers at 300 K", "program": "The DFT code and BoltzTraP2 26.3.1", "known_error": "Without spin–orbit coupling, masses in compounds of Tl, Pb, Bi, Po or At can be far off, and in our tests on two lead chalcogenides were about four times the measured ones or more."}, "notes": ["A carrier's mass is the harmonic mean over directions.", "The distance to the next band is the least at one k-point, among the states within 0.1 eV of the edge.", "Spin–orbit coupling on its heavy atoms can change the masses markedly.", "Values are capped at 50 mₑ. A heavier mass is only rough, and the interpolation's noise can make it far too light.", "Coordinates of k are in the reciprocal axes of the conventional cell.", "The remaining notes are on the crystal's structure and ground state.", "Without spin–orbit coupling, the gap in r²SCAN+rVV10 of a halide of Tl or Pb is typically about 10% too narrow.", "With spin–orbit coupling a gap in r²SCAN+rVV10 is usually too narrow, so it needn't be nearer the real one than the gap without."], "structure": {"cell": {"a": 4.626, "b": 6.557, "c": 13.975}, "sites": [["K", "4i", 0, 0, 0.3349], ["Tl", "2a", 0, 0, 0], ["Br", "2d", 0.5, 0, 0.5], ["Br", "4j", 0.5, 0, 0.1705]], "relaxed_in": "r²SCAN+rVV10", "starting_structure": "a calculated one from the Alexandria database"}, "values": {"electron_mass_mₑ": 0.55, "electron_masses_by_direction_mₑ": {"along b": 0.21, "along a": 1.8, "along c": 9.3}, "electron_density_of_states_mass_mₑ": 2.6, "effective_density_of_conduction_states_at_300_K_per_cm3": 1e+20, "conduction_bottom_at": "zone-boundary point k = (0, 0.5, 0.5)", "distance_to_the_next_conduction_band_eV": 0.03, "hole_mass_mₑ": 0.95, "hole_masses_by_direction_mₑ": {"along b": 0.33, "along a": 12, "along c": "over 50"}, "hole_density_of_states_mass_mₑ": 6.3, "effective_density_of_valence_states_at_300_K_per_cm3": 4e+20, "valence_top_at": "near k = (0.22, 0.5, 0.46)", "distance_to_the_next_valence_band_eV": 1.08}, "ground_state": {"method": "r²SCAN+rVV10", "program": "dft", "energy_above_hull_meV_per_atom": 11, "magnetic_order": "none"}, "notes_on_the_results": {"notes": ["Holes, whose edge lies at a point near k = (0.22, 0.5, 0.46): 0.33 mₑ along b, 11.9 along a and 85 along c, with a harmonic mean of 0.95. Their density-of-states mass, with all bands and valleys, is 6.31 mₑ. At the edge's own wavevector, the next band lies 1.23 eV lower. Among the states within 0.1 eV of the edge, that vertical distance falls to about 1.08 eV."]}, "run_times": {"this_property": ["r²SCAN+rVV10 single point with band energies, 2 runs (6 atoms, 48 k-points): 8 s (bands at 50 k-points) and 9 s (bands at 1 k-point) on 4 vCPUs (Intel Xeon).", "r²SCAN+rVV10 single point with band energies, 5 runs (6 atoms, 48 k-points): from 8 s (bands at 256 k-points) to 18 s (bands at 320 k-points) on 16 vCPUs (Intel Xeon), summing to 56 s.", "BoltzTraP2, band interpolation and Boltzmann transport (6 atoms, 3 bands, 790 irreducible k-points): 23 s on 4 vCPUs (AMD EPYC).", "Together these used 18 vCPU-minutes."]}}